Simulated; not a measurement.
{"material": "amorphous SiO₂/largely crystalline HfO₂ with an oxide layer of 75% Ce and 25% Nb", "family": "dipole layers between amorphous silica and largely crystalline hafnia", "design": {"dopant": "Nb", "codopant": "Ce", "share": 75}, "added_cations_1e14_per_cm2": {"Ce": 5.44, "Nb": 1.81}, "method": "Learned potentials made this structure. NEP89 quenched the two films, and PET-MAD relaxed them, and then, with every mass set to 25 u, melted the middle of the stack at 5000 K, held it at 3200 K for 4.5 ps, cooled it to 1400 K in 9 ps and then to 100 K, and relaxed it. r²SCAN at 500 eV (PAW, Γ point, dipole correction) then relaxed it for up to 12 steps, towards 0.12 eV/Å. Atoms tagged 0 stayed where the potentials put them, and those tagged 2 moved as one body. The undoped stacks' and crystalline oxides' values were calculated beforehand in the DFT code, with the same PAW files. A threshold shift is the vacuum step of a blank, which is the same stack with a layer of HfO₂, less this stack's.", "check_against_measurements": "This method missed its check: for six elements, differences between mean shifts were 0.32 V off, where 0.25 was allowed and predicting no change gives 0.44. That supports a large change's direction, and not its size. The other quantities are unchecked. No measured shift was compared for Ce. No measured shift was compared for Nb.", "limits": "There is no silicon channel, gate metal or fixed charge, and the layer was put at the interface by hand. The potentials have no explicit long-range electrostatics. PET-MAD's energies favour large dipoles more than r²SCAN's do, so it probably exaggerates differences between layers. The slab's free faces can set its gap. The melt's height is fixed by an assumed volume for each oxide, which the added thickness mostly repeats.", "note": "This is one small glass. Its step scatters from glass to glass by 0.6 to 1.2 V, depending on the layer, so only the mean of many is a prediction. A state's shares are as the DFT code divides it among the atoms, and another division would give other shares.", "zero_of_the_shifts": "The blank only adds HfO₂ to HfO₂, which should shift nothing, yet its vacuum step lies 0.26 ± 0.05 V from that of the stack with no layer, for an unknown cause. So the zero of these shifts is unsure by about that much, and those from the blank were mostly more negative than the measured ones.", "threshold_shift_of_all_cells_V": {"mean": -0.548, "standard_error": 0.058, "cells": 121, "mean_from_the_stack_with_no_layer": -0.285}, "r2SCAN": {"vacuum_step_hafnia_less_silica_eV": -0.956, "slab_gap_eV": 1.069, "highest_filled_state_shares": {"O": 0.95, "Si": 0.0, "Hf": 0.03, "Ce": 0.0, "Nb": 0.01}, "lowest_empty_state_shares": {"O": 0.04, "Si": 0.0, "Hf": 0.0, "Ce": 0.96, "Nb": 0.0}, "threshold_shift_V": -0.41, "largest_force_left_eV_per_angstrom": 0.114, "dopants": {"Ce": {"effective_coordination_number": 5.75, "oxygen_bond_angstrom": 2.256, "share_of_its_oxygens_on_Si": 0.48, "share_of_its_oxygens_on_Hf": 0.52}, "Nb": {"effective_coordination_number": 4.82, "oxygen_bond_angstrom": 1.926, "share_of_its_oxygens_on_Si": 0.1, "share_of_its_oxygens_on_Hf": 0.8}}, "Si_O_Si_bridges": 40, "oxygens_on_one_Si": 16, "O_O_bonds": 0}, "structure_from_the_learned_potentials": {"cell_angstrom": [10.5, 10.5, 29.0], "elements": "O O O O O Si Si O Si Si Si Si O O O O O O Si O O O Si O Si Si O Si Si O O O O O O Si O O O O Si O O O O Si Si Si O O O Si Si Si O O O O O O O Si O O O Si O O Si Si O O Hf O O O Hf Hf O O O O Hf O O Hf O O Hf O Hf O O O Hf O O O O O Hf Hf O O O O O O O Hf O O O O O O O Hf Hf Hf Hf O O O O O Hf O O Hf Hf O O Hf Hf O O Hf Hf O Hf Hf O O O O Ce O Nb O O O O O Ce O O Ce O O O Ce Nb Ce O Ce O O O", "tags": "0001110111010010110000111011001110100011000101001010110000100111100011111221121121211121112222111222211222222112111211222111222222121121121112211111111111111111111111111", "positions_angstrom": [[0.65, 7.372, 8.517], [7.923, 1.244, 8.746], [8.606, 9.774, 5.733], [9.251, 0.728, 15.048], [2.317, 0.594, 11.256], [7.378, 7.405, 9.757], [7.054, 9.508, 6.175], [2.611, 9.092, 13.271], [7.852, 2.839, 9.194], [7.574, 6.93, 12.593], [3.577, 5.791, 7.108], [4.925, 9.458, 10.254], [9.646, 9.429, 8.04], [1.666, 3.479, 5.181], [8.867, 8.079, 9.978], [0.365, 2.667, 7.279], [7.556, 3.048, 13.042], [6.048, 8.324, 9.875], [6.63, 6.561, 6.911], [2.725, 1.775, 6.802], [2.504, 6.864, 6.508], [7.392, 6.573, 8.355], [10.45, 1.024, 13.87], [9.929, 2.168, 12.849], [6.638, 4.277, 13.492], [6.426, 0.661, 8.483], [5.534, 0.384, 9.769], [8.494, 2.148, 12.078], [10.016, 9.482, 6.472], [9.395, 3.806, 5.408], [8.766, 2.807, 10.576], [7.39, 6.445, 11.068], [4.824, 2.09, 11.966], [0.58, 0.2, 6.289], [5.25, 8.744, 18.079], [1.262, 1.297, 7.292], [8.175, 3.65, 7.721], [7.003, 2.709, 5.482], [6.391, 3.21, 9.881], [6.371, 7.896, 13.065], [0.353, 3.848, 6.132], [1.536, 0.612, 8.721], [5.041, 6.431, 7.199], [7.85, 0.651, 12.243], [3.737, 4.37, 6.362], [1.273, 5.216, 12.448], [5.783, 1.675, 5.791], [3.136, 2.977, 5.797], [1.634, 5.062, 10.867], [4.432, 2.27, 5.064], [6.856, 9.4, 16.083], [7.929, 3.869, 6.134], [3.099, 5.328, 10.155], [2.073, 10.217, 9.946], [6.676, 9.743, 7.748], [6.801, 7.912, 6.006], [5.627, 1.62, 7.425], [6.175, 0.134, 5.349], [10.306, 5.847, 12.741], [0.434, 5.36, 6.749], [0.163, 8.031, 6.056], [10.222, 8.501, 9.21], [0.776, 9.181, 10.283], [9.085, 9.049, 18.075], [3.422, 9.358, 9.565], [0.928, 6.899, 6.962], [2.892, 5.455, 8.539], [7.207, 5.324, 6.024], [5.237, 3.389, 11.082], [8.982, 1.636, 16.378], [3.835, 6.568, 10.889], [1.362, 1.522, 14.458], [1.369, 3.488, 15.23], [1.682, 0.102, 21.923], [10.426, 8.207, 23.933], [3.711, 1.384, 16.368], [4.785, 5.235, 16.229], [3.429, 1.519, 22.407], [1.387, 3.867, 18.613], [10.369, 9.112, 20.3], [6.931, 0.149, 23.878], [3.613, 4.12, 19.837], [10.427, 6.767, 22.41], [8.802, 7.853, 13.13], [3.952, 3.957, 10.313], [8.416, 5.399, 19.872], [5.178, 7.882, 22.12], [3.438, 9.242, 19.736], [3.17, 8.021, 18.056], [1.704, 3.966, 13.352], [5.179, 9.355, 23.508], [8.69, 5.353, 21.924], [3.428, 0.15, 23.88], [8.675, 7.879, 22.122], [1.776, 10.426, 19.834], [7.098, 9.168, 19.649], [10.398, 1.273, 20.264], [6.925, 8.208, 23.936], [5.178, 2.633, 22.116], [6.93, 5.398, 23.879], [5.179, 4.105, 23.507], [1.992, 5.39, 19.777], [8.271, 7.062, 15.906], [10.431, 5.398, 23.883], [3.429, 5.4, 23.881], [3.429, 8.209, 23.934], [8.69, 0.102, 21.924], [1.681, 5.352, 21.924], [10.431, 0.147, 23.881], [4.87, 10.235, 16.417], [10.417, 4.893, 15.415], [8.679, 2.63, 22.121], [3.511, 6.661, 20.292], [3.426, 1.212, 20.238], [10.442, 6.329, 20.301], [1.678, 7.88, 22.123], [9.008, 3.717, 18.93], [0.046, 2.466, 18.611], [3.427, 6.77, 22.409], [6.926, 6.769, 22.41], [1.679, 9.355, 23.509], [4.73, 9.534, 11.842], [0.301, 7.646, 14.877], [3.38, 8.987, 16.373], [5.183, 0.106, 21.923], [10.43, 2.958, 23.931], [8.679, 9.354, 23.509], [6.927, 2.959, 23.932], [1.681, 2.63, 22.119], [1.681, 4.104, 23.508], [7.245, 7.939, 17.586], [3.431, 2.958, 23.933], [8.836, 6.687, 18.41], [5.153, 5.464, 19.48], [6.928, 1.52, 22.408], [1.356, 9.099, 18.289], [1.621, 1.202, 18.291], [8.682, 4.104, 23.508], [5.305, 10.136, 19.786], [3.811, 6.093, 17.886], [8.705, 10.326, 19.759], [10.43, 1.517, 22.407], [5.18, 5.355, 21.922], [10.397, 10.118, 13.136], [2.152, 6.505, 12.974], [6.72, 4.143, 19.9], [3.559, 0.675, 12.99], [10.355, 2.521, 16.514], [10.413, 7.856, 18.845], [7.684, 5.594, 13.539], [6.249, 6.163, 17.588], [1.414, 6.709, 18.302], [5.226, 3.795, 17.807], [7.064, 1.181, 20.227], [7.301, 9.862, 13.913], [5.653, 4.546, 12.21], [5.365, 0.884, 18.213], [6.969, 2.621, 18.439], [3.004, 4.065, 16.124], [5.269, 0.046, 14.377], [6.814, 6.583, 20.296], [3.42, 2.507, 18.133], [9.51, 6.375, 14.755], [0.698, 8.245, 12.787], [5.916, 4.21, 14.894], [4.146, 7.387, 12.943], [8.94, 1.083, 17.98], [7.575, 2.366, 16.319], [4.423, 6.61, 14.847]]}, "structure_after_r2SCAN": {"cell_angstrom": [10.5, 10.5, 29.0], "elements": "O O O O O Si Si O Si Si Si Si O O O O O O Si O O O Si O Si Si O Si Si O O O O O O Si O O O O Si O O O O Si Si Si O O O Si Si Si O O O O O O O Si O O O Si O O Si Si O O Hf O O O Hf Hf O O O O Hf O O Hf O O Hf O Hf O O O Hf O O O O O Hf Hf O O O O O O O Hf O O O O O O O Hf Hf Hf Hf O O O O O Hf O O Hf Hf O O Hf Hf O O Hf Hf O Hf Hf O O O O Ce O Nb O O O O O Ce O O Ce O O O Ce Nb Ce O Ce O O O", "tags": "0001110111010010110000111011001110100011000101001010110000100111100011111221121121211121112222111222211222222112111211222111222222121121121112211111111111111111111111111", "positions_angstrom": [[0.65, 7.372, 8.517], [7.923, 1.244, 8.746], [8.606, 9.774, 5.733], [9.548, 0.556, 14.855], [2.413, 0.556, 11.25], [7.414, 7.393, 9.747], [7.054, 9.508, 6.175], [2.737, 9.027, 13.248], [7.916, 2.833, 9.164], [7.727, 6.848, 12.522], [3.577, 5.791, 7.108], [4.939, 9.419, 10.2], [9.646, 9.429, 8.04], [1.666, 3.479, 5.181], [8.887, 8.094, 9.983], [0.365, 2.667, 7.279], [7.739, 2.992, 12.877], [6.08, 8.296, 9.866], [6.63, 6.561, 6.911], [2.725, 1.775, 6.802], [2.504, 6.864, 6.508], [7.392, 6.573, 8.355], [10.684, 0.93, 13.646], [10.125, 2.132, 12.718], [6.815, 4.182, 13.381], [6.426, 0.661, 8.483], [5.535, 0.364, 9.762], [8.688, 2.096, 11.939], [10.016, 9.482, 6.472], [9.395, 3.806, 5.408], [8.928, 2.802, 10.463], [7.476, 6.368, 11.006], [4.926, 2.065, 11.933], [0.58, 0.2, 6.289], [5.537, 8.574, 17.847], [1.262, 1.297, 7.292], [8.175, 3.65, 7.721], [7.003, 2.709, 5.482], [6.479, 3.194, 9.881], [6.557, 7.856, 12.977], [0.353, 3.848, 6.132], [1.536, 0.612, 8.721], [5.041, 6.431, 7.199], [8.057, 0.599, 12.102], [3.737, 4.37, 6.362], [1.444, 5.136, 12.412], [5.783, 1.675, 5.791], [3.136, 2.977, 5.797], [1.726, 5.046, 10.823], [4.432, 2.27, 5.064], [7.19, 9.339, 15.924], [7.929, 3.869, 6.134], [3.188, 5.308, 10.125], [2.112, 10.216, 9.929], [6.676, 9.743, 7.748], [6.801, 7.912, 6.006], [5.627, 1.62, 7.425], [6.175, 0.134, 5.349], [10.457, 5.71, 12.716], [0.434, 5.36, 6.749], [0.163, 8.031, 6.056], [10.237, 8.511, 9.207], [0.821, 9.176, 10.252], [9.407, 8.874, 17.822], [3.438, 9.331, 9.509], [0.928, 6.899, 6.962], [2.892, 5.455, 8.539], [7.207, 5.324, 6.024], [5.32, 3.368, 11.052], [9.265, 1.456, 16.179], [3.935, 6.546, 10.843], [1.6, 1.404, 14.245], [1.606, 3.378, 15.109], [2.019, -0.104, 21.663], [10.763, 8.001, 23.673], [3.986, 1.186, 16.037], [5.055, 5.048, 16.077], [3.766, 1.312, 22.147], [1.7, 3.68, 18.356], [10.691, 8.911, 20.053], [7.267, -0.058, 23.618], [3.916, 3.922, 19.613], [10.764, 6.561, 22.15], [8.992, 7.744, 13.002], [4.044, 3.94, 10.273], [8.751, 5.207, 19.623], [5.514, 7.675, 21.86], [3.743, 9.054, 19.486], [3.466, 7.838, 17.809], [1.924, 3.858, 13.239], [5.515, 9.148, 23.248], [9.026, 5.147, 21.664], [3.765, -0.057, 23.62], [9.012, 7.673, 21.862], [2.084, 10.237, 19.578], [7.404, 8.985, 19.387], [10.718, 1.075, 20.011], [7.261, 8.001, 23.676], [5.515, 2.426, 21.856], [7.267, 5.191, 23.619], [5.516, 3.898, 23.247], [2.333, 5.215, 19.49], [8.407, 6.935, 15.709], [10.768, 5.192, 23.623], [3.766, 5.193, 23.621], [3.766, 8.003, 23.674], [9.026, -0.105, 21.664], [2.018, 5.145, 21.664], [10.768, -0.059, 23.621], [5.158, 10.075, 16.194], [10.696, 4.812, 15.346], [9.016, 2.424, 21.861], [3.833, 6.486, 20.046], [3.762, 1.009, 19.972], [10.776, 6.142, 20.027], [2.015, 7.674, 21.863], [9.318, 3.536, 18.668], [0.356, 2.289, 18.383], [3.764, 6.563, 22.149], [7.263, 6.562, 22.15], [2.016, 9.148, 23.249], [4.763, 9.462, 11.785], [0.441, 7.581, 14.782], [3.706, 8.772, 16.102], [5.52, -0.101, 21.663], [10.767, 2.751, 23.671], [9.016, 9.147, 23.249], [7.264, 2.752, 23.672], [2.018, 2.424, 21.859], [2.018, 3.897, 23.248], [7.518, 7.776, 17.424], [3.768, 2.752, 23.673], [9.14, 6.507, 18.164], [5.475, 5.265, 19.282], [7.265, 1.314, 22.148], [1.671, 8.924, 18.039], [1.929, 1.031, 18.042], [9.019, 3.897, 23.248], [5.595, 9.966, 19.541], [4.043, 5.869, 17.71], [9.025, 10.123, 19.514], [10.767, 1.31, 22.147], [5.517, 5.148, 21.662], [10.553, 10.058, 12.859], [2.319, 6.415, 12.959], [7.054, 3.957, 19.683], [3.714, 0.62, 12.986], [10.62, 2.366, 16.299], [10.728, 7.66, 18.592], [7.831, 5.509, 13.455], [6.505, 5.993, 17.423], [1.698, 6.528, 18.0], [5.53, 3.612, 17.611], [7.382, 0.978, 19.97], [7.603, 9.752, 13.785], [5.764, 4.508, 12.173], [5.635, 0.724, 17.966], [7.266, 2.438, 18.223], [3.284, 3.886, 15.937], [5.551, -0.158, 14.174], [7.156, 6.402, 20.037], [3.729, 2.314, 17.907], [9.724, 6.24, 14.648], [0.884, 8.166, 12.697], [6.152, 3.969, 14.792], [4.309, 7.361, 12.9], [9.246, 0.899, 17.754], [7.86, 2.175, 16.086], [4.754, 6.425, 14.694]]}, "run_times": ["melt and quench of 2 cells with the learned potential PET-MAD, 64 runs (169 atoms): 2,095 to 5,695 s each on 4 vCPUs (AMD EPYC, Intel Xeon).", "r²SCAN relaxation, 127 runs (169 atoms): 546 to 6,864 s each on 16 vCPUs (AMD EPYC, Intel Xeon).", "HSE06 single point, 4 runs (169 atoms): 672 to 1,962 s each on 16 vCPUs (AMD EPYC, Intel Xeon).", "r²SCAN relaxation, with no result as it passed its time limit: 21,604 s on 16 vCPUs (Intel Xeon)."]}